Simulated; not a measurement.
{"formula": "MgMoTeO6", "space_group": "P2_12_12", "property": "lattice thermal conductivity", "of": {"temperature_K": 600}, "method": {"name": "the phonons' Boltzmann equation by relaxation times, with three-phonon and isotope scattering, and wave-like tunnelling between branches, on forces from r²SCAN+rVV10", "program": "The DFT code and phono3py 4.13, with our own scripts for the force constants", "known_error": "In our tests near 300 K, some in PBEsol, crystals that were too anharmonic for this method or had imaginary modes came out at 0.3 to 4 times the measured value."}, "notes": ["Wavevectors q are in the reciprocal axes of the conventional cell.", "The values leave out spin–orbit coupling.", "The remaining notes are on the crystal's structure and ground state.", "In a wide-gap oxide of Ti, V, Nb, Ta, Mo or W, the gap in r²SCAN+rVV10 is typically 0 to 15% below the measured edge of absorption, by our tests."], "caution": "Some of these results are doubtful; see the notes after them.", "values": {}, "structure": {"cell": {"a": 5.02, "b": 5.255, "c": 8.816}, "sites": [["Mg", "2a", 0, 0, 0.0317], ["Mo", "2b", 0, 0.5, 0.6889], ["Te", "2b", 0, 0.5, 0.2465], ["O", "4c", 0.1492, 0.2831, 0.5721], ["O", "4c", 0.2233, 0.671, 0.1065], ["O", "4c", 0.2346, 0.1733, 0.2068]], "relaxed_in": "r²SCAN+rVV10", "starting_structure": "a measured one from the Crystallography Open Database"}, "ground_state": {"method": "r²SCAN+rVV10", "program": "dft", "energy_above_hull_meV_per_atom": 11, "magnetic_order": "none"}, "notes_on_the_results": {"notes": ["The conductivity isn't settled, since the fitted force constants give imaginary phonons, among them a long sound wave of 7i cm⁻¹ at q = (0, 0, 1/12) (in the Brillouin zone of P2_12_12), with 38% of its kinetic energy on Te, 28% on O and 27% on Mo, which may be the fit's error or a real instability.", "With the imaginary modes simply left out, phono3py gives 2.1 W/(m K) at 600 K, as a mean over directions, with principal values from 0.91 to 2.8. That is by relaxation times and tunnelling, and without four-phonon scattering. It may be far off, and counts as no value. In our test in DFT, five real crystals with modes of up to 110i cm⁻¹ came out at 0.3 to 1.9 times their measured conductivities.", "A separate calculation of its harmonic spectrum, by frozen waves, found no imaginary mode at its own wavevectors."]}, "run_times": {"this_property": ["Drawing of randomly displaced supercells: 2 s on 4 vCPUs (AMD EPYC).", "r²SCAN+rVV10 single point, 82 runs: from 8 s (54 atoms, 2×2×2 k-mesh) to 30 s (72 atoms, 2×2×2 k-mesh) on 16 vCPUs, summing to 21 min.", "r²SCAN DFPT permittivity and Born charges with their ground state (18 atoms, 48 k-points, further k-points of its own for the field's response): 19 s on 16 vCPUs (AMD EPYC).", "phono3py, harmonic phonons, after a fit of force constants to given forces (18 atoms, 405 q-points): 80 s on 16 vCPUs (Intel Xeon).", "phono3py, phonon Boltzmann transport by relaxation times with three-phonon scattering, after a fit of force constants to given forces (18 atoms, 405 q-points): 2.8 min on 16 vCPUs (AMD EPYC).", "Together these used 6.8 vCPU-hours."]}}